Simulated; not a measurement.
{"formula": "Mg3Sn2O7", "space_group": "Cmc2_1", "property": "piezoelectric response", "method": {"name": "r²SCAN, from the Berry phases and stresses of strained cells, the Born charges and the vibrations at Γ, at 0 K", "program": "dft", "known_error": "In our tests of r²SCAN on three crystals like wurtzite, d₃₃ was 2 to 20% from the measured one, and a soft crystal's coefficients, or those whose electrons' and atoms' parts largely cancel, can be much further off."}, "notes": ["The values leave out spin–orbit coupling.", "The remaining notes are on the crystal's structure and ground state.", "The gap in r²SCAN is typically 20 to 30% too narrow, by our tests."], "structure": {"cell": {"a": 18.393, "b": 5.312, "c": 5.421}, "sites": [["Mg", "4a", 0, 0.2394, 0], ["Mg", "8b", 0.2002, 0.2651, 0.0958], ["Sn", "8b", 0.1054, 0.2523, 0.5374], ["O", "4a", 0, 0.1225, 0.625], ["O", "8b", 0.077, 0.411, 0.2026], ["O", "8b", 0.1371, 0.0691, 0.8491], ["O", "8b", 0.2075, 0.3806, 0.4626]], "relaxed_in": "r²SCAN", "starting_structure": "a calculated one from the Alexandria database"}, "values": {"largest_longitudinal_e_C_per_m2": null, "largest_longitudinal_d_pC_per_N": null, "largest_shear_d_pC_per_N": null, "size_of_hydrostatic_d_pC_per_N": null, "largest_longitudinal_g_mV_m_per_N": null, "largest_thickness_coupling_k2_percent": null, "largest_shear_thickness_coupling_k2_percent": null, "largest_clamped_film_e31f_C_per_m2": null, "largest_harvesting_figure_GPa": null, "e_C_per_m2": null, "d_pC_per_N": null}, "ground_state": {"method": "r²SCAN", "program": "dft", "energy_above_hull_meV_per_atom": 70, "magnetic_order": "none"}, "notes_on_the_results": {"notes": ["No reliable coefficients were found. A vibration at Γ is imaginary, at 88i cm⁻¹, so in r²SCAN the crystal would distort, unless zero-point motion or heat holds it. The response to a strain is given only at a minimum. That vibration's kinetic energy is 67% O, 19% Mg and 14% Sn. Moving the atoms along the vibration at 88i cm⁻¹ would lower the space group to Cc."]}, "run_times": {"this_property": ["r²SCAN DFPT Γ-point phonons, permittivity and Born charges with their ground state (24 atoms, 36 k-points, further k-points of its own for the field's response): 57 s on 16 vCPUs (AMD EPYC)."]}}